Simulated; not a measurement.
{"formula": "NaTb(SO4)2·H2O", "space_group": "P3_121", "property": "large polarons", "method": {"name": "r²SCAN, by Fröhlich's model and Feynman's solution of it, from the band masses, the Born charges and the vibrations at Γ", "program": "our DFT code", "known_error": "In our tests on six simple semiconductors and halides, the electrons' coupling lay within 20% of the value that follows from measurements in five (listed by Devreese, arXiv:cond-mat/0004497) and was half of it in CuCl (whose measured phonon we took from memory), and holes, edges of d or f bands and compounds of Pb, Bi or Po weren't tested; none of those tests used our PAW files with 4f in the core."}, "notes": ["With 4f held in the core, the band edges are those of the other electrons, and the real crystal may have a 4f level between them.", "Masses are in electron masses, at the polar phonons' energy from each band edge, and α is the Fröhlich coupling. The model leaves out short-range forces, which can trap a carrier whatever its α.", "Here k is in the reciprocal vectors of the cell that is given.", "The remaining notes are on the crystal's structure and ground state.", "Tb is calculated as trivalent, with its 4f electrons held in the core, so their moment and levels are left out. Its PAW file is pslibrary's, regenerated with an added f projector that was set by agreement with VASP.", "Tb's filled 4f level can really lie above the anions' bands, and narrow the gap greatly.", "The gap in r²SCAN is usually too narrow, unless a real 4f level lies inside it."], "caution": "Some of these results are doubtful; see the notes after them.", "structure": {"cell": {"a": 6.848, "c": 12.687}, "sites": [["Na", "3a", 0.4733, 0, "1/3"], ["Tb", "3b", 0.4369, 0, "5/6"], ["H", "6c", 0.0425, 0.9506, 0.5432], ["S", "6c", 0.014, 0.4567, 0.4074], ["O", "3b", 0.0878, 0, "5/6"], ["O", "6c", 0.126, 0.3846, 0.9947], ["O", "6c", 0.1274, 0.6209, 0.8503], ["O", "6c", 0.1332, 0.6485, 0.3339], ["O", "6c", 0.1725, 0.414, 0.4682]], "relaxed_in": "r²SCAN", "starting_structure": "a calculated one from the Materials Project"}, "values": {"electron_frohlich_coupling": null, "electron_polaron_binding_meV": null, "electron_polaron_mass_m_e": null, "hole_frohlich_coupling": null, "hole_polaron_binding_meV": null, "hole_polaron_mass_m_e": null, "mean_longitudinal_polar_phonon_meV": null}, "ground_state": {"method": "r²SCAN", "program": "our DFT code", "energy_above_hull_meV_per_atom": 0, "magnetic_order_without_4f_moments": "none"}, "notes_on_the_results": {"notes": ["A vibration at Γ is imaginary, at 143i cm⁻¹, so the crystal would distort. That vibration's kinetic energy is 49% O and 48% H.", "ε∞ is 2.56. What follows is for the undistorted crystal, and leaves out any vibration that stays imaginary with the long wave's own field. By the others, 1/ε∞ − 1/ε₀, as a mean over directions, is 0.262. The longitudinal polar modes that screen most lie between 21 and 151 meV. One mean stands for them only roughly. Of all this, only ε∞ counts as a value.", "Electrons, at Γ: the conductivity mass is 0.55, and α uses ⟨√m⟩² = 0.55. Summed over the polar modes, α is 3.57, and with a mean phonon of 48 meV the length √(ħ/2mω) is 12.0 Å. The polaron is bound by 179 meV, and its mass is 1.2. None of these numbers for the electrons counts as a value, since the crystal would distort.", "Holes, at Γ: the conductivity mass is 3.0, and α uses ⟨√m⟩² = 20. Summed over the polar modes, α is 21.26, and with a mean phonon of 48 meV the length √(ħ/2mω) is 2.0 Å. The polaron is bound by 2420 meV, and its mass is 2400. With the band's anisotropy, the coupling is taken to add to the polaron's mass as α = 14.97 would in a round band. By direction and band, the masses run from about 10 to 70 or more, so one mass stands for them only roughly. The polaron's binding and mass are unsure, since so strongly coupled a carrier may well trap itself and hop, which a large polaron's model doesn't describe. None of these numbers for the holes counts as a value, since the crystal would distort, and since in some directions their band turns back short of the energy at which its mass is fitted, which can make the conductivity mass several times too light, and since in r²SCAN another valley at a point near k = (0.38, 0, 0.2), or a flat stretch of the band, lies within 0.05 eV of their edge, and the model leaves that out."]}, "run_times": {"this_property": ["Our DFT code, r²SCAN DFPT Γ-point phonons, permittivity and Born charges with their ground state (45 atoms, 36 k-points): 28 min on 16 vCPUs (AMD EPYC).", "Our DFT code, r²SCAN single point with band energies, 3 runs (45 atoms, 36 k-points): from 18 s (bands at 15 k-points) to 55 s (bands at 56 k-points) on 16 vCPUs (Intel Xeon), summing to 1.8 min.", "Together these used 7.8 vCPU-hours."]}}